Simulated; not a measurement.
{"formula": "Ca4BiAsO", "space_group": "I4mm", "property": "refractive index and optical absorption", "method": {"name": "r²SCAN by independent particles, moved to HSE06's gap, without excitons, local fields, phonons or spin–orbit coupling", "program": "dft", "known_error": "In our tests on 54 crystals with direct gaps over 1.2 eV, it missed the refractive index measured below the gap by 3% on average, while Abbe numbers were about a quarter too high, and absorption near the edge was often only half the measured."}, "notes": ["If p, d or f levels of Bi form a band edge, spin–orbit coupling mixes them, which can shrink the spread between polarisations.", "The onsets share the error of HSE06's gap. In our tests on 56 compounds of Tl, Pb or Bi, HSE06 without spin–orbit coupling missed the measured gap by 0.5 eV on average, and was usually too wide.", "Coordinates of k are in the reciprocal axes of the conventional cell.", "The remaining notes are on the crystal's structure and ground state.", "Without spin–orbit coupling, the gap in r²SCAN of a compound of Pb, Bi or Po can be far wider than the real one, as it is in PbTe and Bi₂Te₃.", "With spin–orbit coupling a gap in r²SCAN is usually too narrow, so it needn't be nearer the real one than the gap without."], "caution": "Some of these results are doubtful; see the notes after them.", "structure": {"cell": {"a": 4.613, "c": 16.346}, "sites": [["Ca", "2a", 0, 0, 0], ["Ca", "2a", 0, 0, 0.348], ["Ca", "4b", 0, 0.5, 0.1556], ["Bi", "2a", 0, 0, 0.8023], ["As", "2a", 0, 0, 0.5283], ["O", "2a", 0, 0, 0.142]], "relaxed_in": "r²SCAN", "starting_structure": "a calculated one from the Open Quantum Materials Database"}, "values": {"refractive_index_at_long_wavelengths": 2.74, "electronic_permittivity": 7.52, "refractive_index_at_589_nm": 3.25, "refractive_index_at_589_nm_by_polarisation": {"across c": 3.35, "along c": 3.06}, "birefringence_at_long_wavelengths": 0.062, "birefringence_at_589_nm": 0.284, "abbe_number": null, "onset_of_direct_absorption_at_1_per_μm_eV": 1.94, "onset_above_band_gap_eV": 0.2, "onset_of_direct_absorption_at_10_per_μm_eV": 2.58, "direct_absorption_at_589_nm_per_μm": 4.8, "efficiency_of_an_ideal_solar_cell_0.5_μm_thick_by_direct_absorption_percent": 20.9}, "ground_state": {"method": "r²SCAN", "program": "dft", "energy_above_hull_meV_per_atom": 2, "magnetic_order": "none"}, "notes_on_the_results": {"notes": ["Every transition is moved up by 0.31 eV, which makes the least direct gap 1.94 eV, as in HSE06. The band gap in HSE06 is 1.74 eV, and without phonons nothing is absorbed between the two.", "The transition across r²SCAN's least direct gap, at the zone-boundary point k = (0, 0, 1), is allowed: its Kane energy 2|p|²/m is 4.21 eV, as a mean over polarisations (6.3 across c and 0.00 along c). That is summed over the 2 transitions within about 0.03 eV of the lowest.", "Some polarisation reaches 1 per μm at 1.94 eV, and at 2.54 eV all of them do, a spread of 0.60 eV. By axis, it is first reached at 1.94 eV across c and 2.54 eV along c.", "Up to 9 eV, the mean ε₂, smoothed by 0.1 eV, has a peak of 14 at 3.8 eV.", "Light of 589 nm lies above the direct gap, so the index there is the real part of a complex one, which we haven't tested and which can change fast with the wavelength. The mean index rises by 0.2178 from 656 to 486 nm, for an Abbe number of 10.3, which doesn't count, since the crystal absorbs at or near those wavelengths.", "Sunlight (AM1.5G) offers 21.3 mA/cm² above the band gap of 1.74 eV, of which a film 500 nm thick on a mirror, with no reflection at its front, absorbs 15.8 by direct transitions. With only the radiative loss of a perfect absorber with that gap, a film's efficiency would be 20.9%.", "Spin–orbit coupling, which is left out, narrows the least direct gap by 0.49 eV, and may move the onsets by as much. The absorption at 589 nm could then be much stronger. A solar cell's efficiency could be far from this one."]}, "run_times": {"this_property": ["HSE06 single point with band energies (7 atoms, 147 k-points, bands at 3 k-points): 43 s on 16 vCPUs (AMD EPYC).", "r²SCAN single point with independent-particle optics, 2 runs (7 atoms, 100 k-points): 12 s (1 k-point for the optics, 33 empty bands) and 1.9 min (53 empty bands, k·p interpolation between the k-points) on 4 vCPUs (AMD EPYC).", "Together these used 20 vCPU-minutes."]}}